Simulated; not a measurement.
{"formula": "La3FeO7", "space_group": "Cmcm", "property": "surface energy and band edges", "of": {"face": "(1 0 1)", "terminations": ["O, with O at 0.28 Å and La at 0.51 Å beneath it as cut", "O, with O at 0.56 Å and O at 1.12 Å beneath it as cut"]}, "method": {"name": "r²SCAN on a slab", "program": "dft"}, "notes": ["The cut breaks 16.3 La–O (2.40 to 2.73 Å) and 4.1 Fe–O (1.85 to 1.95 Å) bonds per nm², for the two new faces together.", "The slab's two sides differ, so its energy and stress are their means, and any pair of numbers is in the order of the terminations.", "The slab is bare and stoichiometric. A learned potential (PET-OMat) chose its cut.", "The remaining notes are on the crystal's structure and ground state.", "r²SCAN can choose the wrong magnetic order, or give one to a crystal that really has none."], "caution": "Some of these results are doubtful; see the notes after them.", "values": {"mean_surface_energy_J_per_m2": null, "ionisation_energy_eV": null, "electron_affinity_eV": null}, "structure": {"cell": {"a": 11.258, "b": 7.26, "c": 7.488}, "sites": [["La", "4a", 0, 0, 0], ["La", "8g", 0.2128, 0.3357, 0.25], ["Fe", "4b", 0, 0.5, 0], ["O", "4c", 0, 0.4225, 0.25], ["O", "8g", 0.1309, 0.0388, 0.25], ["O", "16h", 0.1176, 0.3266, 0.5427]], "relaxed_in": "r²SCAN", "starting_structure": "a guess, made by putting other elements into another crystal's structure, and relaxing or resizing it with learned potentials", "slab": {"atoms": 132, "thickness_A": 18.7, "surface_cell": {"a": 7.26, "b": 13.52, "gamma": 90.0}}}, "ground_state": {"method": "r²SCAN", "program": "dft", "energy_above_hull_meV_per_atom": 16, "magnetic_order": "ferromagnetic", "kind_of_order_is_decided_in_this_method": false}, "notes_on_the_results": {"notes": ["As cut, the slab seems to have an electric field inside, from a polar cut or from charge that passes between its sides, and it wasn't relaxed. Another termination of this face needn't have one. Such a field tilts a slab's levels, and makes its energy depend on its thickness. So its figures are unreliable, and none is given as a value.", "In r²SCAN+U (U = 2.5 eV on Fe) the crystal is a metal. Here it's relaxed and cut without the U, which our slabs keep only for closed shells, or for magnets with a clear gap. The slab's d or f electrons may still have settled in other orbitals than the crystal's, which isn't checked directly.", "The remaining notes are on the crystal's structure and ground state.", "The magnetic order is undecided, since the lowest states are too close to rank with confidence.", "The gap depends on the order: in r²SCAN and on the same k-points, another state, with opposed spins and no net moment, has a gap that is 0.05 eV wider.", "Without a U, the gap in r²SCAN of a compound with moments on an open d shell can be several times too narrow."], "on_the_method": {"known_error": "None applies, since it gives no value."}}, "run_times": {"this_property": ["The learned potential PET-OMat, first guess at the structure, which DFT may not use (22 atoms): 11 s on 4 vCPUs (AMD EPYC).", "The learned potential PET-OMat, screening and relaxations of candidate slabs, 3 runs (at most 96 atoms): from 2.7 min (1 face) to 11 min (12 faces) on 16 vCPUs (AMD EPYC), summing to 16 min.", "r²SCAN single point, 34 runs (spin-polarised): from 17 s (22 atoms, 5×5×5 k-mesh) to 21 min (132 atoms, 32 k-points, cell with vacuum) on 16 vCPUs (AMD EPYC), summing to 2.3 h.", "r²SCAN single point, 4 runs (132 atoms, spin-polarised, cell with vacuum): from 10 min (36 k-points) to 18 min (45 k-points) on 32 vCPUs (AMD EPYC), summing to 54 min.", "r²SCAN relaxation in a fixed cell, 12 runs (spin-polarised, cell with vacuum): from 78 s (44 atoms, 30 k-points, 2 steps) to 22 min (132 atoms, 18 k-points, 11 steps) on 16 vCPUs (AMD EPYC), summing to 68 min.", "HSE06 single point with band energies, 3 runs (22 atoms, 3×3×3 k-mesh, spin-polarised): from 43 s to 60 s (both of those: bands at 4 k-points) on 16 vCPUs (AMD EPYC), summing to 2.5 min.", "PBEsol+U single point, 6 runs (22 atoms, 8 k-points, spin-polarised): 11 to 17 s each on 4 vCPUs (AMD EPYC), summing to 88 s.", "PBEsol+U search for the lowest filling of the orbitals (22 atoms, 8 k-points, spin-polarised, light settings): 70 s on 4 vCPUs (AMD EPYC).", "r²SCAN single point with band energies (22 atoms, 3×3×3 k-mesh, bands at 1 k-point, spin-polarised): 17 s on 4 vCPUs (AMD EPYC).", "r²SCAN single point with band energies, 4 runs (spin-polarised): from 11 s (22 atoms, 64 k-points, bands at 1 k-point) to 7.8 min (132 atoms, 12 k-points, bands at 17 k-points, cell with vacuum) on 16 vCPUs (AMD EPYC), summing to 15 min.", "HSE06 single point, 5 runs (spin-polarised, cell with vacuum): from 3.1 min (44 atoms, 9 k-points) to 22 min (88 atoms, 6 k-points) on 16 vCPUs (AMD EPYC), summing to 74 min.", "Together these used 113 vCPU-hours.", "These runs were for 8 cuts of its faces together."]}}